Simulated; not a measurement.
{"material": "amorphous As₂₈S₅₁Se₂₁", "nominal_atomic_percent": {"As": 28.0, "S": 51.0, "Se": 21.0}, "how_its_cells_were_made": "A learned potential (a NEP) cooled 6 melts of about 100 atoms (starting temperature 1200 K) at 0.7 K/ps, under 0.3 GPa, and another, PET-MAD, annealed them. VASP, in r²SCAN+rVV10 without spin, then relaxed each glass's atoms and volume at 0 K. The melts were cooled under a load, which was chosen to bring six trial glasses near their measured densities. So fast a quench leaves more disorder than a real glass has, and the composition may really crystallise or unmix.", "cell": "Number 2 of 6. One cell's values scatter about the glass's.", "atoms_in_the_cell": {"As": 28, "S": 51, "Se": 21}, "structure": {"method": "A learned potential's quench, last relaxed in r²SCAN+rVV10 by our DFT code.", "cubic_cell_side_angstrom": 14.069, "positions_angstrom": {"As": [[0.34, 2.73, 0.32], [8.39, 9.25, 7.13], [7.05, 4.79, 7.94], [1.94, 6.72, 8.74], [11.46, 2.1, 1.38], [5.9, 10.15, 9.53], [11.42, 2.04, 7.69], [3.96, 10.4, 6.88], [3.59, 13.47, 3.95], [8.24, 0.88, 8.58], [0.97, 12.81, 1.2], [11.85, 3.69, 12.13], [7.64, 8.2, 13.24], [9.83, 6.43, 4.51], [8.54, 11.96, 9.71], [13.84, 4.51, 6.78], [7.46, 3.13, 4.91], [4.61, 8.2, 12.09], [10.62, 6.98, 13.34], [1.71, 7.85, 13.65], [8.09, 3.7, 10.92], [5.76, 4.75, 1.38], [13.45, 0.81, 5.32], [4.06, 10.45, 0.54], [5.13, 9.74, 3.5], [7.17, 13.99, 3.44], [8.42, 12.74, 13.24], [4.61, 0.88, 12.54]], "S": [[7.24, 7.79, 5.76], [5.33, 11.54, 2.09], [8.7, 3.81, 6.66], [7.79, 0.89, 13.21], [1.1, 2.06, 4.61], [8.21, 7.98, 3.94], [7.34, 8.42, 8.92], [6.04, 0.64, 0.19], [9.79, 10.29, 2.36], [6.59, 10.65, 11.56], [9.6, 8.65, 12.17], [12.82, 1.15, 13.88], [1.98, 4.55, 9.38], [6.59, 12.54, 6.64], [13.38, 10.08, 6.2], [7.36, 3.07, 1.79], [6.94, 13.56, 9.86], [13.91, 4.34, 12.86], [0.42, 7.55, 2.96], [3.89, 4.55, 4.51], [13.99, 12.33, 3.22], [8.62, 4.0, 3.1], [0.04, 6.62, 7.55], [1.71, 3.61, 7.59], [5.25, 0.93, 4.1], [13.06, 9.59, 12.6], [4.35, 8.51, 1.73], [4.54, 12.64, 6.84], [5.47, 5.51, 3.51], [12.64, 13.87, 3.27], [7.08, 12.02, 4.73], [9.99, 13.28, 0.74], [3.51, 6.92, 7.05], [0.6, 12.61, 11.32], [6.41, 6.91, 11.81], [13.91, 7.76, 12.35], [3.69, 2.91, 13.15], [8.62, 6.35, 0.1], [2.11, 10.7, 8.1], [3.3, 13.14, 13.17], [9.68, 13.26, 8.1], [13.0, 12.72, 8.05], [8.43, 1.08, 4.91], [6.37, 3.22, 9.48], [12.34, 3.96, 8.44], [11.01, 5.68, 11.45], [11.77, 2.25, 5.36], [13.2, 3.38, 2.14], [10.17, 7.92, 7.69], [4.13, 8.76, 9.95], [11.15, 6.36, 2.68]], "Se": [[10.99, 10.74, 4.26], [2.53, 0.8, 5.72], [1.86, 10.62, 1.61], [0.53, 11.71, 6.64], [10.76, 12.97, 4.51], [13.54, 10.83, 10.78], [12.44, 8.16, 2.44], [2.82, 12.19, 11.23], [8.82, 5.46, 9.45], [9.62, 1.88, 10.35], [13.41, 0.75, 8.51], [3.78, 3.35, 1.24], [10.99, 11.31, 0.84], [10.04, 12.59, 11.51], [2.6, 0.35, 1.96], [2.98, 10.11, 4.67], [1.23, 6.27, 1.37], [3.03, 6.36, 12.34], [2.65, 6.27, 5.11], [11.35, 7.74, 5.83], [10.35, 3.67, 14.02]]}}, "density": {"method": "The volume that VASP's r²SCAN+rVV10 gave after the learned potential's quench.", "known_error": "It was about 4% under the measured density in 32 chalcogenide glasses and films.", "g_per_cm3": 3.21}, "thermal_conductivity": {"method": "Calculated by the harmonic theory of Allen and Feldman, in r²SCAN+rVV10 without spin, by our plane-wave PAW DFT code. That relaxed the cell's atoms again at its volume, to 0.003 eV/Å, and found its force constants by perturbation theory, at 300 eV and Γ. They were interpolated to 4×4×4 wavevectors, with the long-ranged forces of the Born charges. A mode's diffusivity sums its couplings to the others by the heat flux, and we gave that sum's delta function a Gaussian's standard deviation of 0.51 meV, which is four spacings of the lower half of the modes. The modes have Bose–Einstein statistics, and the structure is frozen at every temperature. Anharmonicity, the long free paths of sound waves, any electrons' heat and a film's interfaces are left out.", "known_error": "It usually reads low, and it failed its check on changes. For about 35 chalcogenide glasses and films at room temperature, it gave a median of about 0.75 of the measured value, and 0.6 to 1.15 for eight in ten. Most bulk selenides read about 0.7, as did Ge₂Sb₂Te₅, the best-measured film, while one laboratory's films and two Te-rich glasses mostly read high. It followed the changes among bulk Ge–Ga–Se glasses, but among like tellurides it did worse than assuming none. Other temperatures are unchecked, and many such glasses soften or crystallise below 600 K.", "at_300_k_w_per_m_k": 0.139, "along_x_y_and_z_at_300_k_w_per_m_k": [0.152, 0.133, 0.132], "by_temperature_w_per_m_k": {"100 K": 0.123, "150 K": 0.132, "200 K": 0.136, "250 K": 0.138, "300 K": 0.139, "400 K": 0.14, "500 K": 0.141, "600 K": 0.141}}, "dielectric_response": {"method": "Perturbation theory in r²SCAN+rVV10 by our DFT code, on one shifted k-point, with the ions' part from the harmonic modes at Γ. One soft mode can dominate that part in a cell.", "known_error": "These weren't checked against measurements, and defect levels in a quenched cell's gap can inflate them. In 99 chalcogenide cells the electronic constant was a median 6% above that of a method in VASP, and the static one 9%.", "electronic_dielectric_constant": 6.3, "static_dielectric_constant": 9.03, "mean_born_charges_e": {"As": 1.81, "S": -0.89, "Se": -0.24}}, "run_times": ["r²SCAN+rVV10 relaxation, perturbation theory with a field and Allen–Feldman sums in our DFT code (100 atoms): 752 s on 16 vCPUs (AMD EPYC)."]}